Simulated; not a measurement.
{"formula": "ZrCoZn11", "space_group": "C2/m", "property": "plasma frequency and Fermi velocity", "method": {"name": "r²SCAN", "program": "The DFT code and BoltzTraP2 26.3.1", "known_error": "In our tests on 28 metals, its plasma frequencies missed the measured ones by 13% in the median and were mostly too high, most of all in the magnets Fe and FeSn, at 1.7 and 2.6 times the measured."}, "notes": ["BoltzTraP2 interpolated the bands from 2529 irreducible k-points. The sums over the Fermi surface are at 300 K, without spin–orbit coupling. The plasma frequency is Drude's, unscreened. All electrons are taken to have one mean free path λ, which isn't calculated. Correlations that make electrons heavier are left out.", "These are the figures of the magnetic order that is given, and can change much with that order.", "The remaining notes are on the crystal's structure and ground state.", "r²SCAN puts the magnetic metals Cr, Fe and Co too low in energy beside many of their compounds, so one that has been made can seem unstable, most of all where that element is among its competing phases.", "r²SCAN can give a metal moments that are too large, or that the real one lacks, and can choose the wrong order."], "structure": {"cell": {"a": 5.014, "b": 12.246, "c": 6.517, "beta": 112.25}, "sites": [["Zr", "2a", 0, 0, 0], ["Co", "2c", 0, 0, 0.5], ["Zn", "2d", 0, 0.5, 0.5], ["Zn", "4e", 0.25, 0.25, 0], ["Zn", "8j", 0.1137, 0.395, 0.2158], ["Zn", "8j", 0.1609, 0.171, 0.356]], "relaxed_in": "r²SCAN", "starting_structure": "a calculated one from the Alexandria database"}, "values": {"plasma_frequency_eV": 4.07, "rms_fermi_velocity_1e5_m_per_s": 5.29, "resistivity_times_mean_free_path_1e-16_ohm_m2": 18.1, "lowest_plasma_frequency_eV": 3.53, "highest_plasma_frequency_eV": 4.81, "resistivity_times_mean_free_path_along_best_axis_1e-16_ohm_m2": 14.1, "resistivity_times_mean_free_path_along_worst_axis_1e-16_ohm_m2": 22.4, "spin_polarisation_of_current_percent": 42}, "ground_state": {"method": "r²SCAN", "program": "dft", "energy_above_hull_meV_per_atom": 42, "magnetic_order": "ferromagnetic"}, "notes_on_the_results": {"notes": ["The plasma frequency is 4.81 eV at 2° from a, 3.76 at 2° from the normal to the ab plane and 3.53 along b, with a root mean square of 4.07.", "The resistivity times λ is 14.1 × 10⁻¹⁶ Ω m² at 10° from a, 19.9 at 10° from the normal to the ab plane and 22.4 along b, with a harmonic mean of 18.1.", "The mean plasma frequency is 3.43 eV for the majority spin and 2.20 eV for the minority spin, which add in squares. In these sums the two spins have 0.11 and 0.21 states per eV and atom, with root-mean-square velocities of 7.54 and 3.55 × 10⁵ m/s. With one relaxation time, the current's spin polarisation is 42%, in favour of the majority spin."]}, "run_times": {"this_property": ["r²SCAN single point with band energies, 9 runs (13 atoms, 480 k-points, spin-polarised): from 40 s (bands at 340 k-points) to 1.8 min (bands at 843 k-points) on 16 vCPUs, summing to 9.2 min.", "BoltzTraP2, band interpolation and Boltzmann transport, 4 runs (13 atoms): from 11 s (12 bands, 870 irreducible k-points) to 38 s (12 bands, 2,529 irreducible k-points) on 4 vCPUs (Intel Xeon), summing to 79 s.", "Together these used 2.6 vCPU-hours."]}}